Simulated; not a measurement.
{"formula": "MoCoRh2", "space_group": "Cmcm", "property": "magnetic moments under pressure", "method": {"name": "r²SCAN, from cells of slightly less and more volume with the shape and atoms relaxed, at 0 K", "program": "dft", "known_error": "In our tests of r²SCAN on three strongly magnetic metals, the net moment's fall with pressure was within 12% of the measured one in two of them, but three times too small in YFe₂, and in 29 crystals whose d ln m/d ln V was 1 or more, another meta-GGA found no magnetic order in half, and typically differed by a factor of two in the rest."}, "notes": ["The remaining notes are on the crystal's structure and ground state.", "r²SCAN puts the magnetic metals Cr, Fe and Co too low in energy beside many of their compounds, so one that has been made can seem unstable, most of all where that element is among its competing phases.", "r²SCAN can give a metal moments that are too large, or that the real one lacks, and can choose the wrong order."], "values": {"log_moment_slope_with_log_volume": 1.54, "hydrostatic_bulk_modulus_GPa": 258}, "structure": {"cell": {"a": 5.379, "b": 9.275, "c": 4.288}, "sites": [["Mo", "4c", 0, 0.1707, 0.25], ["Co", "4c", 0, 0.6651, 0.25], ["Rh", "8g", 0.2466, 0.411, 0.25]], "relaxed_in": "r²SCAN", "starting_structure": "a calculated one from the Open Quantum Materials Database"}, "ground_state": {"method": "r²SCAN", "program": "dft", "energy_above_hull_meV_per_atom": 37, "magnetic_order": "antiferromagnetic"}, "notes_on_the_results": {"notes": ["With 2% less and more volume (steps of 0.02 in ln V), and the shape and atoms relaxed, in the same magnetic order, the pressure changes by +5.42 and −4.91 GPa, which is a bulk modulus of 258 GPa. Each 1% of volume changes a by 0.34%, b by 0.34% and c by 0.31%.", "The integral of the spin density's size, which is 0.56 μB per atom, changes by −3.20% when squeezed and by +2.98% when stretched, so d ln m/d ln V is 1.54."]}, "run_times": {"this_property": ["r²SCAN relaxation in a fixed cell, 6 runs (16 atoms, 432 k-points, spin-polarised): from 32 s (1 step) to 2.0 min (3 steps) on 16 vCPUs (Intel Xeon), summing to 8.1 min."]}}